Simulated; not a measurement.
{"formula": "AlPO4", "space_group": "P3_121", "property": "electric field gradients and quadrupole couplings", "method": {"name": "r²SCAN", "program": "dft", "known_error": "In our tests on 74 crystals, 83 quadrupole couplings of various elements lay typically 10% from the measured ones, and within 25% four times in five, though small ones can be far off."}, "notes": ["The gradients are for atoms at rest. Vzz is the tensor's principal value of largest size. A coupling is the size of eQVzz/h, for the isotope's tabulated quadrupole moment Q (Stone, IAEA, INDC(NDS)-0833, 2021). A site's number counts its element's sites in the structure's order.", "The remaining notes are on the crystal's structure and ground state.", "The gap in r²SCAN is typically 20 to 30% too narrow, by our tests."], "caution": "Some of these results are doubtful; see the notes after them.", "values": {"sites": {"Al": {"Vzz_1e21_V_per_m2": 1.06, "asymmetry": 0.37, "Vzz_axis": "at right angles to c", "isotope": "27Al", "quadrupole_coupling_size_MHz": 3.75, "highest_NQR_line_MHz": 1.1}, "P": {"Vzz_1e21_V_per_m2": 0.53, "asymmetry": 0.83}, "O1": {"Vzz_1e21_V_per_m2": 10.5, "asymmetry": 0.18, "isotope": "17O", "quadrupole_coupling_size_MHz": 6.49, "highest_NQR_line_MHz": 1.93}, "O2": {"Vzz_1e21_V_per_m2": 10.4, "asymmetry": 0.12, "isotope": "17O", "quadrupole_coupling_size_MHz": 6.44, "highest_NQR_line_MHz": 1.93}}}, "structure": {"cell": {"a": 4.95, "c": 10.968}, "sites": [["Al", "3a", 0.4656, 0, "1/3"], ["P", "3b", 0.4656, 0, "5/6"], ["O", "6c", 0.1224, 0.7063, 0.2696], ["O", "6c", 0.1551, 0.7409, 0.7835]], "relaxed_in": "r²SCAN", "starting_structure": "a measured one from the Crystallography Open Database"}, "ground_state": {"method": "r²SCAN", "program": "dft", "energy_above_hull_meV_per_atom": 0, "magnetic_order": "none"}, "notes_on_the_results": {"notes": ["By Löwdin's projections, Al's p orbital along the axis of Vzz holds 0.36 electrons, and the two across it 0.37 each on average. These counts move charge from anions to cations, so they compare only between sites with like neighbours, and to about 0.03 electron. In our tests an imbalance of under 0.2 electron followed the gradient poorly.", "Where the asymmetry is near 1, Vzz's sign and axis say little."]}, "run_times": {"this_property": ["r²SCAN single point with electric field gradients (18 atoms, 243 k-points): 15 s on 4 vCPUs (AMD EPYC).", "r²SCAN single point (18 atoms, 243 k-points): 18 s on 4 vCPUs (AMD EPYC).", "Together these used 2.2 vCPU-minutes."]}}